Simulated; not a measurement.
{"formula": "Fr3Mn2Cl8", "space_group": "C2/m", "property": "magnetic ordering temperature, exchange couplings and magnons", "method": {"name": "r²SCAN linear response, with a classical Monte Carlo", "program": "The DFT code and UppASD 6.0.2", "known_error": "For each of ten metals of 3d elements in our tests, it gave too high an ordering temperature, by a factor of up to two, and for SrFeO₃ by four."}, "notes": ["These values belong to the calculated collinear order, which may well not be the real one, and another order would have others.", "The spins are turned slightly, with all the electrons free to relax, and the energy is mapped on E = −Σ J e·e over pairs of unit vectors, so a positive J favours parallel spins.", "The response is on a k-mesh of 240 points, with 142 empty bands and a smearing of 0.1 eV.", "The response leaves out the U with which the crystal was relaxed.", "The model leaves out anisotropy, which can hold a collinear order against a small gain.", "The Curie–Weiss temperature is much rougher than an ordering temperature, and can have the wrong sign where couplings compete.", "A coupling's neighbours are the number of such pairs that an atom of its first site has, on average.", "The values leave out spin–orbit coupling.", "The remaining notes are on the crystal's structure and ground state.", "Nearly all the compounds of Fr from which the hull is built are copies of like elements' compounds, so a missing competing phase is likelier than usual.", "r²SCAN+U+rVV10 can choose the wrong magnetic order, or give one to a crystal that really has none."], "caution": "Some of these results are doubtful; see the notes after them.", "values": {"curie_temperature_K": null, "mean_field_temperature_K": 75, "curie_weiss_temperature_K": 75, "model_keeps_the_order": false, "magnon_bandwidth_meV": null, "mean_spins_with_what_they_induce_μB": {"Mn": 4.49}, "chief_couplings": [{"pair": "Mn–Mn", "distance_Å": 5.32, "neighbours": 1, "J_meV": -0.02}, {"pair": "Mn–Mn", "distance_Å": 5.91, "neighbours": 2, "J_meV": -0.07}, {"pair": "Mn–Mn", "distance_Å": 7.15, "neighbours": 4, "J_meV": 4.58}, {"pair": "Mn–Mn", "distance_Å": 7.39, "neighbours": 2, "J_meV": 0.38}]}, "structure": {"cell": {"a": 12.249, "b": 7.388, "c": 10.65, "beta": 115.9}, "sites": [["Fr", "2a", 0, 0, 0], ["Fr", "4i", 0.2065, 0, 0.6214], ["Mn", "4i", 0.406, 0, 0.2228], ["Cl", "4i", 0.2792, 0, 0.3291], ["Cl", "4i", 0.3319, 0, 0.9842], ["Cl", "8j", 0.0163, 0.2374, 0.3005]], "relaxed_in": "r²SCAN+U+rVV10 (U = 1.7 eV on Mn)", "starting_structure": "a guess, made by putting other elements into another crystal's structure, with its cell estimated from like compounds, by learned potentials and a fit to DFT's volumes"}, "ground_state": {"method": "r²SCAN+U+rVV10", "program": "dft", "energy_above_hull_meV_per_atom": 82, "magnetic_order": "ferromagnetic", "kind_of_order_is_decided_in_this_method": false}, "notes_on_the_results": {"notes": ["An oxide or a halide without a gap is often a false metal, whose couplings can be far from the real crystal's.", "In this calculation it is a metal.", "All of one atom's couplings add up to: Mn +19.3 meV. The model fades them out between 7 and 14 Å, and each sum is of the faded ones, though the chief couplings are given whole.", "Cooled in UppASD, the model ends in another collinear order, 0.08 meV per spin below this order. That gain is 0.8% of the cooled state's energy. In that state the Mn–Mn pairs at 5.91 Å that are parallel in this order have a mean cosine of −1.00, and the Mn–Mn pairs at 6.11 Å that are parallel in this order have a mean cosine of −1.00.", "In a classical Monte Carlo (UppASD) the cooled state orders at 42 K, against 75 K in mean field. Since that state isn't the collinear order that was calculated, only the mean-field figure, which is nearly the same for both, is given as a value.", "The remaining notes are on the crystal's structure and ground state.", "The crystal's relaxation began in space group R-3m with 13 atoms in the primitive cell, and didn't keep that symmetry.", "The magnetic order is undecided, since the lowest states are too close to rank with confidence.", "The crystal comes out as a metal with its U, which suits insulators: a U favours moments, and an order of charges or orbitals that would open a gap can be missed."]}, "run_times": {"this_property": ["r²SCAN single point (13 atoms, 45 k-points, spin-polarised, light settings): 70 s on 4 vCPUs (Intel Xeon).", "r²SCAN single point with exchange couplings (13 atoms, 240 k-points, spin-polarised): 23 min on 16 vCPUs (Intel Xeon).", "UppASD, classical Heisenberg Monte Carlo temperature scan with the model's ground state (2 spins and 49 couplings per cell, supercells of some thousands of spins): 31 s on 16 vCPUs (AMD EPYC).", "Together these used 6.4 vCPU-hours."]}}